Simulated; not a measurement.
{"series": "Core levels after adsorption of compounds of Sn on α-cristobalite SiO₂(101) with 4.9 single silanols per nm²", "what_changes": "the ligands", "about": "These values are gathered from the members' own records, and the series may have further members that aren't given here. A pair of members is compared in the methods that have both. The methods disagree on it if two put it in opposite orders, each by more than any stated margin, and it's otherwise too close to tell if one is within that margin. Signs are counted likewise. A percentage is null where the mean size is within the margin. Agreement between methods doesn't show that they're right.", "quantities": [{"quantity": "Sn 3d5/2 binding energy from the clean face's vacuum level, in eV", "methods_and_checks": ["Plane-wave PAW DFT in VASP 6.6.1, as the difference of total energies with and without a core hole, corrected on a surface for the hole's periodic images. Each functional takes the same structure, which r²SCAN+rVV10 in our DFT code relaxed, mostly from a learned potential's proposal. Each element's binding energies are tied to one measured line, so the functionals' agreement on their size shows little, and it's their changes between members that test them. The runs have a frozen core, and on our test molecules r²SCAN's 2p shifts of Al, Si, P and S were on average 6 to 7% larger than all-electron PySCF's, by up to 0.6 eV, and some metals' were off by as large a share or more. A small shift whose initial- and final-state parts nearly cancel can be off by a larger one. A member with unlike atoms of an element gives the sort that its note names. Unless the quantity names an element, that atom can be of another element from one member to the next, as the one that binds comes first. Outside metals each face has its own zero, its vacuum level, so a change of binding energy between faces includes that of their potentials, and spectra wouldn't show it as it stands. Members can differ in their site and coverage, and their own records have the known errors."], "members": [{"member": "SnCl2", "note": "3d5/2 of Sn in SnCl2, bonded to 2 Cl, and to O of the surface; its sort is unchecked against measurements", "r²SCAN": 493.2, "HSE06": 493.3, "PBEsol": 492.99}, {"member": "SnF4", "note": "3d5/2 of Sn in SnF4, bonded to 4 F, and to 2 O of the surface; its sort is unchecked against measurements", "r²SCAN": 493.94, "HSE06": 494.14, "PBEsol": 493.64}, {"member": "SnCl4", "note": "3d5/2 of Sn in SnCl4, bonded to 4 Cl, and to O of the surface; its sort is unchecked against measurements", "r²SCAN": 493.95, "HSE06": 494.03, "PBEsol": 493.63}, {"member": "Sn(OMe)4", "note": "3d5/2 of Sn in Sn(OMe)4, bonded to 4 O, and to 2 O of the surface; its sort is unchecked against measurements", "r²SCAN": 492.64, "HSE06": 492.8, "PBEsol": 492.38}, {"member": "Sn(NMe2)4", "note": "3d5/2 of Sn in Sn(NMe2)4 (which has no bond to the surface), bonded to 4 N; its sort is unchecked against measurements", "r²SCAN": 492.76, "HSE06": 492.87, "PBEsol": 492.57}], "agreement": {"margin": 0.1, "all methods": {"on_each_member's_sign": {"agree": 5, "disagree": 0}, "on_each_pair's_order": {"agree": 8, "disagree": 0, "too_close_to_tell": 2}}, "HSE06 against r²SCAN": {"on_each_member's_sign": {"agree": 5, "disagree": 0}, "on_each_pair's_order": {"agree": 8, "disagree": 0, "too_close_to_tell": 2}, "mean_difference": 0.13, "mean_absolute_difference_as_percent_of_the_mean_size": 0.0, "mean_absolute_difference_in_changes_between_members_as_percent_of_their_mean_size": 7.9}, "PBEsol against r²SCAN": {"on_each_member's_sign": {"agree": 5, "disagree": 0}, "on_each_pair's_order": {"agree": 9, "disagree": 0, "too_close_to_tell": 1}, "mean_difference": -0.256, "mean_absolute_difference_as_percent_of_the_mean_size": 0.1, "mean_absolute_difference_in_changes_between_members_as_percent_of_their_mean_size": 9.2}}}, {"quantity": "shift of the named atom's line from the free molecule's, in eV", "methods_and_checks": ["Plane-wave PAW DFT in VASP 6.6.1, as the difference of total energies with and without a core hole, corrected on a surface for the hole's periodic images. Each functional takes the same structure, which r²SCAN+rVV10 in our DFT code relaxed, mostly from a learned potential's proposal. Each element's binding energies are tied to one measured line, so the functionals' agreement on their size shows little, and it's their changes between members that test them. The runs have a frozen core, and on our test molecules r²SCAN's 2p shifts of Al, Si, P and S were on average 6 to 7% larger than all-electron PySCF's, by up to 0.6 eV, and some metals' were off by as large a share or more. A small shift whose initial- and final-state parts nearly cancel can be off by a larger one. A member with unlike atoms of an element gives the sort that its note names. Unless the quantity names an element, that atom can be of another element from one member to the next, as the one that binds comes first. Outside metals each face has its own zero, its vacuum level, so a change of binding energy between faces includes that of their potentials, and spectra wouldn't show it as it stands. Members can differ in their site and coverage, and their own records have the known errors."], "members": [{"member": "SnCl2", "note": "3d5/2 of Sn in SnCl2, bonded to 2 Cl, and to O of the surface; counted from free SnCl2's Sn bonded to 2 Cl; its sort is unchecked against measurements", "r²SCAN": -1.03, "HSE06": -1.04, "PBEsol": -1.06}, {"member": "SnF4", "note": "3d5/2 of Sn in SnF4, bonded to 4 F, and to 2 O of the surface; counted from free SnF4's Sn bonded to 4 F; its sort is unchecked against measurements", "r²SCAN": -2.18, "HSE06": -2.17, "PBEsol": -2.24}, {"member": "SnCl4", "note": "3d5/2 of Sn in SnCl4, bonded to 4 Cl, and to O of the surface; counted from free SnCl4's Sn bonded to 4 Cl; its sort is unchecked against measurements", "r²SCAN": -1.04, "HSE06": -1.03, "PBEsol": -1.09}, {"member": "Sn(OMe)4", "note": "3d5/2 of Sn in Sn(OMe)4, bonded to 4 O, and to 2 O of the surface; counted from free Sn(OMe)4's Sn bonded to 4 O; its sort is unchecked against measurements", "r²SCAN": -0.2, "HSE06": -0.21, "PBEsol": -0.26}, {"member": "Sn(NMe2)4", "note": "3d5/2 of Sn in Sn(NMe2)4 (which has no bond to the surface), bonded to 4 N; counted from free Sn(NMe2)4's Sn bonded to 4 N; its sort is unchecked against measurements", "r²SCAN": 1.28, "HSE06": 1.28, "PBEsol": 1.24}], "agreement": {"margin": 0.1, "all methods": {"on_each_member's_sign": {"agree": 5, "disagree": 0}, "on_each_pair's_order": {"agree": 9, "disagree": 0, "too_close_to_tell": 1}}, "HSE06 against r²SCAN": {"on_each_member's_sign": {"agree": 5, "disagree": 0}, "on_each_pair's_order": {"agree": 9, "disagree": 0, "too_close_to_tell": 1}, "mean_difference": 0.0, "mean_absolute_difference_as_percent_of_the_mean_size": 0.7, "mean_absolute_difference_in_changes_between_members_as_percent_of_their_mean_size": 0.8}, "PBEsol against r²SCAN": {"on_each_member's_sign": {"agree": 5, "disagree": 0}, "on_each_pair's_order": {"agree": 9, "disagree": 0, "too_close_to_tell": 1}, "mean_difference": -0.048, "mean_absolute_difference_as_percent_of_the_mean_size": 4.2, "mean_absolute_difference_in_changes_between_members_as_percent_of_their_mean_size": 1.0}}}, {"quantity": "Cl 2p3/2 binding energy from the clean face's vacuum level, in eV", "methods_and_checks": ["Plane-wave PAW DFT in VASP 6.6.1, as the difference of total energies with and without a core hole, corrected on a surface for the hole's periodic images. Each functional takes the same structure, which r²SCAN+rVV10 in our DFT code relaxed, mostly from a learned potential's proposal. Each element's binding energies are tied to one measured line, so the functionals' agreement on their size shows little, and it's their changes between members that test them. The runs have a frozen core, and on our test molecules r²SCAN's 2p shifts of Al, Si, P and S were on average 6 to 7% larger than all-electron PySCF's, by up to 0.6 eV, and some metals' were off by as large a share or more. A small shift whose initial- and final-state parts nearly cancel can be off by a larger one. A member with unlike atoms of an element gives the sort that its note names. Unless the quantity names an element, that atom can be of another element from one member to the next, as the one that binds comes first. Outside metals each face has its own zero, its vacuum level, so a change of binding energy between faces includes that of their potentials, and spectra wouldn't show it as it stands. Members can differ in their site and coverage, and their own records have the known errors."], "members": [{"member": "SnCl2", "note": "2p3/2 of Cl in SnCl2, bonded to Sn; its sort is unchecked against measurements", "r²SCAN": 204.38, "HSE06": 204.35, "PBEsol": 204.4}, {"member": "SnCl4", "note": "2p3/2 of Cl in SnCl4, bonded to Sn; the mean of 1 at 204.71 and 3 at 205.22 in r²SCAN; its sort is unchecked against measurements", "r²SCAN": 205.09, "HSE06": 205.1, "PBEsol": 205.06}], "agreement": {"margin": 0.1, "all methods": {"on_each_member's_sign": {"agree": 2, "disagree": 0}, "on_each_pair's_order": {"agree": 1, "disagree": 0}}, "HSE06 against r²SCAN": {"on_each_member's_sign": {"agree": 2, "disagree": 0}, "on_each_pair's_order": {"agree": 1, "disagree": 0}, "mean_difference": -0.01, "mean_absolute_difference_as_percent_of_the_mean_size": 0.0, "mean_absolute_difference_in_changes_between_members_as_percent_of_their_mean_size": 5.6}, "PBEsol against r²SCAN": {"on_each_member's_sign": {"agree": 2, "disagree": 0}, "on_each_pair's_order": {"agree": 1, "disagree": 0}, "mean_difference": -0.005, "mean_absolute_difference_as_percent_of_the_mean_size": 0.0, "mean_absolute_difference_in_changes_between_members_as_percent_of_their_mean_size": 7.0}}}, {"quantity": "shift from the substrate's own line, of a surface atom that the species has changed, in eV", "methods_and_checks": ["Plane-wave PAW DFT in VASP 6.6.1, as the difference of total energies with and without a core hole, corrected on a surface for the hole's periodic images. Each functional takes the same structure, which r²SCAN+rVV10 in our DFT code relaxed, mostly from a learned potential's proposal. Each element's binding energies are tied to one measured line, so the functionals' agreement on their size shows little, and it's their changes between members that test them. The runs have a frozen core, and on our test molecules r²SCAN's 2p shifts of Al, Si, P and S were on average 6 to 7% larger than all-electron PySCF's, by up to 0.6 eV, and some metals' were off by as large a share or more. A small shift whose initial- and final-state parts nearly cancel can be off by a larger one. A member with unlike atoms of an element gives the sort that its note names. Unless the quantity names an element, that atom can be of another element from one member to the next, as the one that binds comes first. Outside metals each face has its own zero, its vacuum level, so a change of binding energy between faces includes that of their potentials, and spectra wouldn't show it as it stands. Members can differ in their site and coverage, and their own records have the known errors."], "members": [{"member": "SnCl2", "note": "1s of surface O bonded to H and Si, and to Sn of the species; its sort is unchecked against measurements", "r²SCAN": 1.27, "HSE06": 1.28, "PBEsol": 1.21}, {"member": "SnF4", "note": "1s of surface O bonded to H and Si, and to Sn of the species; its sort is unchecked against measurements", "r²SCAN": 1.76, "HSE06": 1.78, "PBEsol": 1.66}, {"member": "SnCl4", "note": "1s of surface O bonded to H and Si, and to Sn of the species; its sort is unchecked against measurements", "r²SCAN": 1.02, "HSE06": 1.03, "PBEsol": 0.94}, {"member": "Sn(OMe)4", "note": "1s of surface O bonded to H and Si, and to Sn of the species; the mean of 1 at 0.79 and 1 at 1.52 in r²SCAN; its sort is unchecked against measurements", "r²SCAN": 1.16, "HSE06": 1.17, "PBEsol": 1.07}], "agreement": {"margin": 0.1, "all methods": {"on_each_member's_sign": {"agree": 4, "disagree": 0}, "on_each_pair's_order": {"agree": 6, "disagree": 0}}, "HSE06 against r²SCAN": {"on_each_member's_sign": {"agree": 4, "disagree": 0}, "on_each_pair's_order": {"agree": 6, "disagree": 0}, "mean_difference": 0.0125, "mean_absolute_difference_as_percent_of_the_mean_size": 1.0, "mean_absolute_difference_in_changes_between_members_as_percent_of_their_mean_size": 1.3}, "PBEsol against r²SCAN": {"on_each_member's_sign": {"agree": 4, "disagree": 0}, "on_each_pair's_order": {"agree": 6, "disagree": 0}, "mean_difference": -0.0825, "mean_absolute_difference_as_percent_of_the_mean_size": 6.3, "mean_absolute_difference_in_changes_between_members_as_percent_of_their_mean_size": 5.6}}}, {"quantity": "C 1s binding energy from the clean face's vacuum level, in eV", "methods_and_checks": ["Plane-wave PAW DFT in VASP 6.6.1, as the difference of total energies with and without a core hole, corrected on a surface for the hole's periodic images. Each functional takes the same structure, which r²SCAN+rVV10 in our DFT code relaxed, mostly from a learned potential's proposal. Each element's binding energies are tied to one measured line, so the functionals' agreement on their size shows little, and it's their changes between members that test them. The runs have a frozen core, and on our test molecules r²SCAN's 2p shifts of Al, Si, P and S were on average 6 to 7% larger than all-electron PySCF's, by up to 0.6 eV, and some metals' were off by as large a share or more. A small shift whose initial- and final-state parts nearly cancel can be off by a larger one. A member with unlike atoms of an element gives the sort that its note names. Unless the quantity names an element, that atom can be of another element from one member to the next, as the one that binds comes first. Outside metals each face has its own zero, its vacuum level, so a change of binding energy between faces includes that of their potentials, and spectra wouldn't show it as it stands. Members can differ in their site and coverage, and their own records have the known errors."], "members": [{"member": "Sn(OMe)4", "note": "1s of C in Sn(OMe)4, bonded to 3 H and O; its sort is unchecked against measurements", "r²SCAN": 291.55, "HSE06": 291.57, "PBEsol": 291.47}, {"member": "Sn(NMe2)4", "note": "1s of C in Sn(NMe2)4 (which has no bond to the surface), bonded to 3 H and N; its sort is unchecked against measurements", "r²SCAN": 291.69, "HSE06": 291.71, "PBEsol": 291.64}], "agreement": {"margin": 0.1, "all methods": {"on_each_member's_sign": {"agree": 2, "disagree": 0}, "on_each_pair's_order": {"agree": 1, "disagree": 0}}, "HSE06 against r²SCAN": {"on_each_member's_sign": {"agree": 2, "disagree": 0}, "on_each_pair's_order": {"agree": 1, "disagree": 0}, "mean_difference": 0.02, "mean_absolute_difference_as_percent_of_the_mean_size": 0.0, "mean_absolute_difference_in_changes_between_members_as_percent_of_their_mean_size": 0.0}, "PBEsol against r²SCAN": {"on_each_member's_sign": {"agree": 2, "disagree": 0}, "on_each_pair's_order": {"agree": 1, "disagree": 0}, "mean_difference": -0.065, "mean_absolute_difference_as_percent_of_the_mean_size": 0.0, "mean_absolute_difference_in_changes_between_members_as_percent_of_their_mean_size": 21.4}}}]}